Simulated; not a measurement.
{"formula": "Sr4In2Ga", "space_group": "R-3m", "property": "Bader charges", "method": {"name": "r²SCAN, with Bader's analysis of the density", "program": "our DFT code", "known_error": "In our tests on over 100 crystals, our DFT code's and VASP's mean charges of an element differed by 0.01 e in the median, and by about 0.3 e at most, in perchlorates, where our DFT code's match a calculation with all the electrons."}, "notes": ["A Bader charge is not an oxidation state: in a salt it's usually smaller, and in an alloy it also counts how the atoms share the space.", "Our own script averages the atoms' charges, and gives any maximum of the density on a bond between two like atoms of a non-metal or metalloid to those atoms.", "Electrons between the atoms, as in an electride, count as an atom's unless the density has a maximum there."], "caution": "The crystal's structure or ground state is in some doubt; see the notes after the results.", "structure": {"cell": {"a": 5.668, "c": 28.002}, "sites": [["Sr", "6c", 0, 0, 0.123], ["Sr", "6c", 0, 0, 0.3732], ["In", "6c", 0, 0, 0.2506], ["Ga", "3a", 0, 0, 0]], "relaxed_in": "r²SCAN", "starting_structure": "a calculated one from the Alexandria database"}, "values": {"mean_charges_e": {"Sr": 1.25, "In": -1.94, "Ga": -1.12}, "mean_basin_volumes_Å3": {"Sr": 24.8, "In": 61.0, "Ga": 38.4}}, "ground_state": {"method": "r²SCAN", "program": "our DFT code", "energy_above_hull_meV_per_atom": 86, "magnetic_order": "ferrimagnetic"}, "repeats": [{"of": "Bader's analysis", "report": ["The program critic2 divided VASP's r²SCAN density of our DFT code's structure among the atoms by Bader's method.", "Bader charges, in e, as each element's mean: Sr +1.24, In −1.92 and Ga −1.12."]}], "notes_on_the_results": {"notes": ["The remaining notes are on the crystal's structure and ground state.", "DFT often gives a metal weak moments that the real one lacks, so this one's may not be real."]}, "run_times": {"this_property": ["Our DFT code, r²SCAN single point with Bader charges (7 atoms, 392 k-points, spin-polarised): 33 s on 16 vCPUs (AMD EPYC)."]}}